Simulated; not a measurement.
{"property": "migration barrier of a dopant or an impurity", "host": "HfSiO4", "host_structure": "zircon-type", "guest": "Zr", "defect": "interstitial Zr", "charge": 4, "unpaired_electrons": 0, "choice_of_charge": "A rough first look in r²SCAN tried the charges +4, +3 and +2. This one was taken as the lowest of those over part of the gap. It needn't be the stable one at a given Fermi level.", "definition": "The highest point of the lowest path that was found on which the guest can travel without end in at least one direction, counted from the defect's lowest form (a form is a relaxed local minimum), at a fixed charge and spin. As for diffusion in equilibrium, the path needn't pass through that form, though a guest that starts there has to get out of it first. The guest may take a host atom's site while that atom stays beside it (within 3.3 Å for the lowest form, unless the path has a lower one, and about 4.7 Å on the way, or 0.3 Å more in the larger cell). It leaves out the energy to form the defect, and any trapping at others.", "method": "Plane-wave PAW DFT in our DFT code, on the host's r²SCAN lattice, with the supercell fixed and all atoms free. Forms were relaxed from many starts and joined by climbing-image elastic bands, in r²SCAN at 420 eV, in 96 sites with one mean-value k-point. The search then went on from its low forms and hops in 324 sites with the Γ point. In all it took 105 relaxations and 81 bands in r²SCAN. r²SCAN's barrier is from single points on the deciding structures, at 520 eV with one mean-value k-point. HSE06's adds to each of those the change from r²SCAN to HSE06 in the 96-site cell, where both relaxed the forms and the bands. HSE06 had no search of its own. The barrier has no spin polarisation. Single points at 420 eV, with the searches' k-points, then tested the lowest form and the highest saddle against r²SCAN's triplet and, if that lay under 2.5 eV above, against a start with opposite spins. Warnings about magnetism can come from those. A charged cell has a uniform background, and no correction, which would nearly cancel in a barrier. There is no zero-point, thermal, spin–orbit or added dispersion term.", "known_errors": "Against measured barriers of interstitials, r²SCAN missed 13 in covalent semiconductors, mostly silicon, by 0.11 eV on average (at worst 0.75 too low); 5 of H, Li and He in TiO₂, SnO₂ and In₂O₃ by 0.42 eV on average (at worst 1.15 too low); and 10 loosely measured ones, most in nitrides, by 0.43 eV on average (at worst 1.15 too low). HSE06 did about as well. None was of a halogen or in HfO₂, ZrO₂ or Al₂O₃, and a measured barrier can include trapping or be along a harder direction. The search can miss a lower form or path. A second one, with other random starts and twice the effort, moved 3 of 97 barriers by over 0.1 eV. VASP, on the same structures, came within 0.02 eV of 18 r²SCAN barriers of closed-shell defects in hosts with a gap, on average, and 0.11 at worst.", "migration_barrier_eV": {"r2SCAN": 1.39, "HSE06": 1.47}, "r2SCAN_barrier_is_for_travel": "along [0 0 1]", "directions": {"about": "These are r²SCAN's as relaxed, and those by extent count from form A. Directions and planes are in the conventional cell, and stand for their equivalents, which together may span more dimensions than one path does. All but the lowest had a lighter search, and so are upper bounds.", "r2SCAN_barriers_by_extent_of_travel_eV": {"along [0 0 1]": 1.39, "in all three dimensions": 2.21}}, "path": {"about": "Structures and energies here are r²SCAN's as relaxed, before the final single points, and energies count from form A. A letter stands for all of a form's copies by symmetry, and a hop may be taken either way. Up to five of the lowest forms are listed, with those on the path. Other atoms than those named may lie well off their sites.", "forms": {"A": {"r2SCAN_energy_eV": 0.0, "is": "Zr between the sites, with a displaced Si atom 3.2 Å from it. Nearest to the guest are 2 O at 1.90 Å and 3 O at 2.17 to 2.20 Å."}, "B": {"r2SCAN_energy_eV": 1.04, "is": "Zr on a site of Hf, with a displaced Hf atom 3.2 Å from it. Nearest to the guest are 7 O at 2.05 to 2.29 Å and 1 O at 2.50 Å."}, "C": {"r2SCAN_energy_eV": 1.19, "is": "Zr between the sites. Nearest to the guest are 6 O at 1.87 to 2.28 Å."}, "D": {"r2SCAN_energy_eV": 1.21, "is": "Zr on a site of Hf, with a displaced Hf atom 3.1 Å from it. Nearest to the guest are 8 O at 2.01 to 2.40 Å."}, "E": {"r2SCAN_energy_eV": 1.24, "is": "Zr between the sites, with a displaced Si atom 3.1 Å from it. Nearest to the guest are 2 O at 1.90 to 1.91 Å and 4 O at 2.17 to 2.27 Å."}, "F": {"r2SCAN_energy_eV": 1.29, "is": "Zr between the sites. Nearest to the guest are 6 O at 1.99 to 2.26 Å."}}, "hops": [{"hop": 1, "between": ["F", "F"], "largest_moves": "Zr by 0.7 Å", "r2SCAN_energies_along_it_eV": [1.29, 1.34, 1.39, 1.34, 1.29], "is_the_highest": true}, {"hop": 2, "between": ["F", "F"], "largest_moves": "Zr by 0.8 Å", "r2SCAN_energies_along_it_eV": [1.29, 1.34, 1.34, 1.34, 1.29]}], "a_sequence_of_hops_that_repeats": [1, 2], "at_the_highest_saddle": "Nearest to the guest are 4 O at 2.01 to 2.03 Å and 2 O at 2.30 Å.", "r2SCAN_top_of_the_lowest_path_found_that_passes_through_A_as_relaxed_eV": 1.96}, "r2SCAN_as_relaxed_by_sites_in_the_supercell_eV": {"96": 1.26, "324": 1.39, "96, for the larger cell's form and saddle": 1.26}, "structures": {"about": "The cells are the host's r²SCAN ones. The atoms are those within 4.5 Å of the guest, in Å from it, as r²SCAN relaxed them. The saddle needn't lie beside the lowest form.", "space_group": "I4_1/amd (141)", "conventional_cell_ang": [[6.582, 0.0, 0.0], [0.0, 6.582, 0.0], [0.0, 0.0, 5.971]], "supercell_ang": [[-9.872, 9.872, 8.957], [9.872, -9.872, 8.957], [9.872, 9.872, -8.957]], "lowest_form": ["Zr 0.00 0.00 0.00", "O -0.56 1.52 -0.99", "O 0.93 -0.21 1.65", "O -0.36 -2.13 -0.07", "O 0.76 -0.80 -1.88", "O -2.08 -0.05 0.72", "O 1.99 1.24 -0.73", "Si 0.89 -2.28 -1.16", "O 0.96 2.38 1.46", "O -2.39 -0.90 -1.56", "O 2.05 -2.23 -0.05", "Hf 0.74 1.23 -2.79", "Hf 0.88 -2.30 2.01", "Hf -2.61 1.25 -1.32", "Si 2.08 2.42 0.35", "Si -2.43 1.18 1.81", "O -1.21 1.22 2.87", "O -1.24 -2.21 2.24", "Hf -2.54 -2.25 0.34", "O -2.55 2.36 0.70", "O -1.31 1.12 -3.20", "Hf 0.83 1.07 3.39", "O 0.80 -1.01 3.85", "O 0.76 3.24 -2.35", "O 0.82 -3.36 -2.31", "O 4.10 -0.08 0.70", "Si -2.45 -2.13 -2.65", "O 2.89 1.03 2.96", "O 2.93 -2.19 2.27", "O 2.87 1.11 -3.08", "O -2.46 -3.35 -1.57", "O -0.40 4.42 -0.07", "O 3.69 2.33 0.83", "O -1.23 -2.13 -3.73", "O -2.56 3.27 -1.63", "O 4.07 -1.00 -1.60", "Hf 4.18 1.01 -1.30", "O 2.02 4.01 -0.20"], "highest_saddle": ["Zr 0.00 0.00 0.00", "O 1.91 -0.48 0.40", "O -0.48 1.91 -0.40", "O -1.79 -0.42 0.86", "O -0.42 -1.79 -0.86", "O 0.47 1.44 1.74", "O 1.44 0.47 -1.74", "O 0.31 -1.49 2.15", "O -1.49 0.31 -2.15", "Si -1.87 -1.87 0.00", "Hf 2.00 2.00 0.00", "Si -1.75 1.77 -1.49", "Si 1.77 -1.75 1.49", "Hf 1.87 -1.83 -1.59", "Hf -1.83 1.87 1.59", "O 1.81 -2.90 0.37", "O -2.90 1.81 -0.37", "O -1.82 -2.91 1.17", "O -2.91 -1.82 -1.17", "Si 1.64 1.60 2.95", "Si 1.60 1.64 -2.95", "O -1.64 0.47 3.32", "O 0.47 -1.64 -3.32", "Hf -1.67 -1.67 3.03", "Hf -1.67 -1.67 -3.03", "O 2.90 1.73 1.90", "O 1.73 2.90 -1.90", "O 1.67 3.86 0.45", "O 3.86 1.67 -0.45", "O 2.86 -1.70 2.64", "O -1.70 2.86 -2.64", "O -1.63 3.82 1.12", "O 3.82 -1.63 -1.12", "O 1.66 0.40 4.01", "O 0.39 1.66 -4.01"]}, "warnings_in_any_run_including_those_set_aside": {"cutoff_below_recommended": "The cutoff of 420 eV is below the recommended 500 eV.", "changed_orbitals": "An atom's p, d or f electrons moved to other orbitals or atoms between two SCF runs.", "changed_spin": "The magnetic moment of an atom or the cell changed by 0.2 Bohr magnetons between two SCF runs.", "neb_end_point": "The first end point is at least 0.382 eV higher than another geometry on the same side of the energy maximum, so the barrier from this end point is underestimated."}, "run_times": ["a first look at one charge, with several r²SCAN relaxations side by side, in our DFT code (97 atoms): 724 s on 16 vCPUs (AMD EPYC).", "a stretch of the search, which is many r²SCAN relaxations and elastic bands, in our DFT code, 2 runs (97 to 325 atoms): 5,699 to 5,861 s each on 16 vCPUs (AMD EPYC).", "r²SCAN single point, in our DFT code, 2 runs (97 atoms): 20 to 23 s each on 16 vCPUs (AMD EPYC).", "r²SCAN single point, at the higher cutoff and on the finer mesh, in our DFT code, 3 runs (325 atoms): 130 to 172 s each on 16 vCPUs (AMD EPYC).", "relaxations in r²SCAN and then in HSE06, in our DFT code (97 atoms): 98 s on 16 vCPUs (AMD EPYC).", "elastic bands in r²SCAN and then in HSE06, with their ends' relaxations, in our DFT code, 2 runs (97 atoms): 340 to 429 s each on 16 vCPUs (AMD EPYC).", "HSE06 single point, in our DFT code (97 atoms): 63 s on 16 vCPUs (AMD EPYC).", "r²SCAN single points that test a closed shell against spin-polarised states, in our DFT code, 3 runs (97 to 325 atoms): 77 to 312 s each on 16 vCPUs (AMD EPYC)."]}